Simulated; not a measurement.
{"formula": "BaTiF6", "space_group": "R-3m", "property": "point defect", "of": {"defect": "F vacancy"}, "method": {"name": "r²SCAN supercell at one k-point, searched from several starting structures in PBEsol, corrected for its size, and set against HSE06's band edges", "program": "VASP 6.6.1, with our DFT code for the band edges and the permittivity, and pydefect 0.10.1 for the correction", "known_error": "Seven anion vacancies' levels were 0.6 eV from measured ones on average; formation energies were 0.5 eV off for Schottky and Frenkel pairs, nearly all in halides, and a like calculation of neutral oxygen vacancies was 0.8 eV off."}, "notes": ["Charges from +1 to −1 were calculated, in a supercell of 64 atoms whose images lie 9.8 Å apart. There, at one mean-value k-point, away from Γ, VASP relaxed four defect structures with PBEsol, and then, with r²SCAN, the best at each charge that the defect held. A relaxation stops, often at its first step in the second functional, once it is predicted to gain under 4 meV more in the first or 8 meV in the second, and that gain is counted. One that runs out of steps may have up to 50 meV left. The size correction (after Kumagai and Oba) uses a static permittivity of 9.7 to 12.2 by axis.", "The remaining notes are on the crystal's structure and ground state.", "The gap of a halide in r²SCAN is typically 25 to 35% too narrow, by our tests."], "caution": "Some of these results are doubtful; see the notes after them.", "values": {"host_band_gap_eV": 6.71, "stable_charges": [1, 0], "transition_levels": [{"charges": "+1/0", "above_valence_band_eV": 5.61, "below_conduction_band_eV": 1.11}], "formation_energy_with_fermi_level_at_valence_band_top_eV": {"+1": -4.63, "0": 0.98}, "formation_energy_with_fermi_level_in_mid_gap_eV": -1.27, "growth_for_these_energies": {"favours_the_defect": "most", "chemical_potentials_from_elements_at_0_K_eV": {"F": -4.35}, "in_equilibrium_with": ["solid BaTiF₅ from our own calculations"]}, "opposite_growth": {"chemical_potentials_from_elements_at_0_K_eV": {"F": -1.09}, "in_equilibrium_with": ["F₂ gas at 1000 K and 1 bar"], "adds_to_formation_energy_eV": 3.26}, "unpaired_electrons": {"+1": 0, "0": 1}, "capture_of_a_carrier": {"charge_before": 0, "captures": "hole", "zero_phonon_line_eV": 5.61, "relaxation_energy_eV": 1.2, "mean_phonon_energy_meV": 58, "huang_rhys_factor": 20.6, "classical_barrier_to_nonradiative_capture_eV": 4.07, "emission_peak_if_radiative_eV": 4.41, "emission_width_at_300_K_eV": 0.69}}, "structure": {"cell": {"a": 7.408, "c": 7.224}, "sites": [["Ba", "3a", 0, 0, 0], ["Ti", "3b", 0, 0, 0.5], ["F", "18h", 0.1163, 0.8837, 0.6562]], "relaxed_in": "r²SCAN", "starting_structure": "a calculated one from the Materials Project"}, "ground_state": {"method": "r²SCAN", "program": "our DFT code", "energy_above_hull_meV_per_atom": 0, "magnetic_order": "none"}, "notes_on_the_results": {"notes": ["Aligned by the mean electrostatic potential, HSE06's valence-band top lies 1.05 eV below r²SCAN's, and its conduction-band bottom 0.65 eV above r²SCAN's, whose gap is 5.01 eV with the supercell's settings. Unless it is said below, a deep level stays put while those edges move, so its depth changes by that edge's shift.", "At a charge of +1, its nearest Ti (at first 1.87 Å away) moves about 0.25 Å outwards. At a charge of 0, with one unpaired electron and 76% of the atoms' spin on one Ti, its nearest Ti (at first 1.87 Å away) moves about 0.2 Å outwards.", "At a charge of 0 the defect can capture a hole from the valence-band top, which frees 5.61 eV. The atoms then move, by 2.5 amu^½ Å in mass-weighted distance, and give 1.20 eV to phonons, so the emission peaks at 4.41 eV. Of that relaxation, 0.50 eV is the correction for the cell's size, mostly for the ions' polarisation beyond it. The motion and its forces are only those within the cell. By the forces that set off that motion, the phonons' mean energy is 58 meV, and so the Huang–Rhys factor is 21. That makes the band 0.62 eV wide at half its height in the cold, and 0.69 eV at 300 K. The two states' parabolas cross 4.1 eV up, which is the classical barrier to capture without light. Any error in HSE06's gap passes into these energies. Stiff modes rule the phonons' mean energy, so the Huang–Rhys factor is a lower bound. The hole is taken from its band's edge, though by this method it first traps itself in this crystal, by 1.45 eV, which would lower the zero-phonon line by as much. In our tests in GaN, this method's emission peaks were 0.15 to 0.9 eV too low.", "With the Fermi level at the valence-band top, the formation energy is 8.79 eV at a charge of −1. By these runs that charge is never stable, and in a larger cell the defect may not keep it.", "F₂ is taken as no richer than at 1000 K and 1 bar, and all else is at 0 K. With the Fermi level less than 4.63 eV above the valence-band top its energy is below zero, so it would form until it had pushed the Fermi level back.", "HSE06 often makes so wide a gap too narrow, by a few tenths of an eV or, in the widest, by over 2 eV, so levels may lie further from one edge or both than is given, and one just inside the true gap may be missed. The edges' error also passes into the formation energies of charged states, and of those with a shallow or localised carrier."]}, "run_times": {"this_property": ["Our DFT code, r²SCAN single point (8 atoms, 100 k-points): 6 s on 4 vCPUs (AMD EPYC).", "Our DFT code, HSE06 single point with band energies (8 atoms, 54 k-points, bands at 1 k-point): 15 s on 16 vCPUs (AMD EPYC).", "Our DFT code, r²SCAN single point with band energies (8 atoms, 160 k-points, bands at 4 k-points): 6 s on 4 vCPUs (AMD EPYC).", "Our DFT code, r²SCAN DFPT Γ-point phonons, permittivity and Born charges with their ground state (8 atoms, 100 k-points, further k-points of its own for the field's response): 16 s on 16 vCPUs (AMD EPYC).", "pydefect, finite-size charge corrections, 6 runs: 2 to 3 s each on 4 vCPUs (AMD EPYC), summing to 15 s.", "Its runs, timed or not, include those on the perfect crystal, and any on an element, but not those behind its hull of competing phases."]}}